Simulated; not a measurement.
{"formula": "NiN2S2", "space_group": "C2/m", "property": "electric field gradients and quadrupole couplings", "method": {"name": "r²SCAN+rVV10", "program": "our DFT code", "known_error": "In our tests on 74 crystals, 83 quadrupole couplings of various elements lay typically 10% from the measured ones, and within 25% four times in five, though small ones can be far off."}, "notes": ["The gradients are for atoms at rest. Vzz is the tensor's principal value of largest size. A coupling is the size of eQVzz/h, for the isotope's tabulated quadrupole moment Q (Stone, IAEA, INDC(NDS)-0833, 2021).", "The gradient at Ni is less sure than the known error says. In our repeats of gradients over 0.3 × 10²¹ V/m² that passed our other checks, our DFT code's and VASP's sizes differed by over a quarter at 17 of 48 sites of Ni and 12 of 44 of Ir, against 4% of all others."], "caution": "The crystal's structure or ground state is in some doubt; see the notes after the results.", "structure": {"cell": {"a": 5.747, "b": 3.312, "c": 9.557, "beta": 82.75}, "sites": [["Ni", "2a", 0, 0, 0], ["N", "4i", 0.5494, 0, 0.4472], ["S", "4i", 0.3071, 0, 0.1243]], "relaxed_in": "r²SCAN+rVV10", "starting_structure": "a calculated one from the Alexandria database"}, "values": {"sites": {"Ni": {"Vzz_1e21_V_per_m2": 1.0, "asymmetry": 0.08, "isotope": "61Ni", "quadrupole_coupling_size_MHz": 3.93, "highest_NQR_line_MHz": 1.97}, "N": {"Vzz_1e21_V_per_m2": -11.5, "asymmetry": 0.01, "Vzz_axis": "towards a neighbouring N", "isotope": "14N", "quadrupole_coupling_size_MHz": 5.69, "highest_NQR_line_MHz": 4.28}, "S": {"Vzz_1e21_V_per_m2": -3.12, "asymmetry": 0.01, "isotope": "33S", "quadrupole_coupling_size_MHz": 5.24, "highest_NQR_line_MHz": 2.62}}}, "ground_state": {"method": "r²SCAN+rVV10", "program": "our DFT code", "energy_above_hull_meV_per_atom": 96, "magnetic_order": "none"}, "notes_on_the_results": {"notes": ["By Löwdin's projections, N's p orbital along the axis of Vzz holds 1.36 electrons, and the two across it 0.99 each on average. These counts move charge from anions to cations, so they compare only between sites with like neighbours, and to about 0.03 electron. In our tests such counts followed large changes of a gradient, but not always those of about 10%.", "The remaining notes are on the crystal's structure and ground state.", "The crystal's relaxation moved far from the starting structure.", "At its size, the gap in r²SCAN+rVV10 is typically 20 to 40% too narrow, by our tests, and can be under half the real one."]}, "run_times": {"this_property": ["Our DFT code, r²SCAN+rVV10 single point with electric field gradients (5 atoms, 484 k-points): 10 s on 4 vCPUs (AMD EPYC).", "Our DFT code, r²SCAN+rVV10 single point (5 atoms, 484 k-points): 13 s on 4 vCPUs (AMD EPYC).", "Together these used 92 vCPU-seconds."]}}